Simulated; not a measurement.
{"formula": "Ba4YbMn3O12", "space_group": "R-3m", "property": "relaxed structure and formation energy", "method": {"name": "r²SCAN+U (U = 1.7 eV on Mn)", "program": "our DFT code", "known_error": "On oxides and halides with a U in our tests, it missed measured formation enthalpies by 0.03 eV per atom and volumes by 1% on average."}, "notes": ["A learned potential took the relaxation's first steps, and DFT finished it. No distortion of lower symmetry was looked for, except any that an order of spins or orbitals brings, so the crystal may be unstable against one.", "The values with spin–orbit coupling rest on a further run, with no atom moved and the spins started along c. All the others leave it out. In our tests on six compounds, our DFT code and VASP differed by 0.01 eV per atom on average in the coupling's effect on the formation energy.", "The hull is built from a list of measured and predicted phases of these elements, in the same method. Most of those were relaxed by a learned potential and then loosely by DFT, which in a few left the potential's cell as it was.", "The energies of the metals with a U, and of O₂, F₂ and Cl₂, each have a shift that is fitted to measured formation enthalpies.", "A label such as Ba1 counts that element's sites, in the structure's order.", "The formation energy is relative to bcc Ba, fcc Yb, Mn's fitted energy and O₂'s fitted energy.", "Our list of phases has no other structure of this formula, so none was compared.", "r²SCAN binds trivalent Yb too weakly, by about 0.6 eV for each Yb atom beyond its usual error, and divalent YbCl₂ by 0.4, in our tests against measurement. It also puts Yb's filled 4f levels too high, which narrows the gap of a compound of divalent Yb or closes it.", "r²SCAN+U can choose the wrong magnetic order, or give one to a crystal that really has none."], "caution": "Some of these results are doubtful; see the notes after them.", "structure": {"cell": {"a": 5.783, "c": 28.255}, "sites": [["Ba", "6c", 0, 0, 0.1296], ["Ba", "6c", 0, 0, 0.2843], ["Yb", "3a", 0, 0, 0], ["Mn", "3b", 0, 0, 0.5], ["Mn", "6c", 0, 0, 0.4108], ["O", "18h", 0.1461, 0.8539, 0.4573], ["O", "18h", 0.158, 0.842, 0.623]], "relaxed_in": "r²SCAN+U (U = 1.7 eV on Mn)", "before_relaxation": {"source": "a guess, made by putting other elements into another crystal's structure, and relaxing or resizing it with learned potentials", "space_group": "R-3m", "cell": {"a": 5.76, "c": 28.404}, "sites": [["Ba", "6c", 0, 0, 0.1297], ["Ba", "6c", 0, 0, 0.2842], ["Yb", "3a", 0, 0, 0], ["Mn", "3b", 0, 0, 0.5], ["Mn", "6c", 0, 0, 0.4105], ["O", "18h", 0.1459, 0.8541, 0.458], ["O", "18h", 0.1568, 0.8432, 0.6223]]}}, "values": {"formation_energy_eV_per_atom": -2.678, "energy_above_hull_meV_per_atom": 0, "band_gap_eV": 0.0, "states_at_fermi_level_per_eV_per_atom": 0.16, "unenhanced_sommerfeld_coefficient_mJ_per_K2_per_mol_of_atoms": 0.38, "density_g_per_cm3": 6.57, "volume_Å3_per_atom": 13.64, "magnetic_order": "ferrimagnetic", "kind_of_order_is_decided_in_this_method": true, "net_moment_μB_per_formula_unit": 1.0, "formation_energy_with_spin_orbit_eV_per_atom": -2.688, "band_gap_with_spin_orbit_eV": 0.0, "states_at_fermi_level_with_spin_orbit_per_eV_per_atom": 0.16, "dimensions_of_bonding": 3, "is_polar": false, "nearest_neighbours_Å": {"Mn–O": 1.85, "Yb–O": 2.15, "Ba–O": 2.83}, "neighbours": {"Ba1 and Ba2": "12 O at 2.83 to 3.06 Å", "Yb": "6 O at 2.15 Å [YbO₆ octahedron]", "Mn1 and Mn2": "6 O at 1.85 to 1.97 Å [MnO₆ octahedron, angles 80 to 96°]", "O1": "2 Mn at 1.90 and 1.97 Å (81° apart) and 4 Ba (1 at 2.83, 2 at 2.90 and 1 at 2.93 Å)", "O2": "1 Mn at 1.85 Å, 1 Yb at 2.15 Å and 4 Ba (2 at 2.90, 1 at 3.00 and 1 at 3.06 Å)"}, "shortest_distances_of_other_pairs_Å": {"Mn–Mn": 2.52, "Ba–Mn": 3.43, "Ba–Yb": 3.61, "Ba–Ba": 3.94, "Yb–Mn": 3.99}, "lowest_mixture_of_other_formulas": [{"formula": "Ba6Mn5O16", "space_group": "Cmce", "share_of_atoms": 0.675, "formation_energy_eV_per_atom": -2.586, "structure_is_from": "the Materials Project"}, {"formula": "Yb2O3", "space_group": "Ia-3", "share_of_atoms": 0.125, "formation_energy_eV_per_atom": -3.558, "structure_is_from": "the Materials Project"}, {"formula": "BaMnO3", "space_group": "P6_3mc", "share_of_atoms": 0.125, "formation_energy_eV_per_atom": -2.539, "structure_is_from": "the Materials Project"}, {"formula": "BaO2", "space_group": "I4/mmm", "share_of_atoms": 0.075, "formation_energy_eV_per_atom": -2.186, "structure_is_from": "the Materials Project"}], "energy_above_that_mixture_meV_per_atom": -6}, "notes_on_the_results": {"notes": ["The states at the Fermi level are averaged over about 0.1 eV. Its bands overlap so little that this average may be what gives it most of them, so they and the Sommerfeld coefficient are only rough.", "Through its 12 O, Ba1 shares faces with 7 Ba, 1 Yb and 6 Mn, and corners with 9 Ba and 3 Mn. Through its 12 O, Ba2 shares faces with 7 Ba, 3 Yb and 4 Mn, and corners with 9 Ba and 3 Mn. Through its 6 O, Yb shares faces with 8 Ba, and corners with 6 Mn. Through its 6 O, Mn1 shares faces with 6 Ba and 2 Mn, and corners with 6 Ba. Through its 6 O, Mn2 shares faces with 7 Ba and 1 Mn, and corners with 3 Ba and 3 Yb.", "The relaxed crystal is itself among the listed phases, one built by analogy with a form of Ba₄CeMn₃O₁₂.", "A distortion to a lower symmetry strains the crystal by up to 0.6% and shifts atoms by up to 0.10 Å, which is averaged out in the structure that is given.", "Occupations of the d shells' natural orbitals, out of 1 for each spin, with U = 1.7 eV on Mn: Mn1, majority 0.99 × 3, 0.48 × 2 and minority 0.34 × 2, 0.14 × 3; Mn2, majority 0.99, 0.98, 0.97, 0.49 × 2 and minority 0.33 × 2, 0.15, 0.14 × 2.", "The electrons with a U may settle in several states, and this is the lowest that a search found in this cell.", "It has no gap, as the valence and conduction bands overlap, by at least 0.03 eV.", "With spin–orbit coupling it has no gap, as the valence and conduction bands, of both spins together, overlap by at least 0.02 eV. Without it there is none, as they overlap by at least 0.03 eV. The two overlaps come from different k-points, so a change in them needn't all be the coupling's.", "The crystal comes out as a metal with its U, which suits insulators: a U favours moments, and an order of charges or orbitals that would open a gap can be missed."]}, "run_times": {"relaxation_and_ground_state": ["The learned potential PET-OMat, first guess at the structure, which DFT may not use (20 atoms): 7 s on 4 vCPUs (AMD EPYC).", "Our DFT code, r²SCAN+U single point, 27 runs (20 atoms): from 56 s (64 k-points, light settings) to 12 min (32 k-points, spin-polarised) on 4 vCPUs (Intel Xeon), summing to 1.7 h.", "Our DFT code, r²SCAN+U single point, 56 runs (spin-polarised): from 16 s (20 atoms, 49 k-points, light settings) to 55 min (40 atoms, 196 k-points) on 16 vCPUs, summing to 4.6 h.", "Our DFT code, r²SCAN+U search for the lowest filling of the orbitals, 3 runs (spin-polarised, light settings): from 3.1 min (40 atoms, 9 k-points) to 3.9 min (20 atoms, 16 k-points) on 4 vCPUs (Intel Xeon), summing to 11 min.", "Our DFT code, r²SCAN+U relaxation, 18 runs (spin-polarised): from 3.5 min (20 atoms, 196 k-points, 7 steps) to 2.2 h (40 atoms, 80 k-points, 22 steps) on 16 vCPUs, summing to 9.4 h.", "Our DFT code, r²SCAN+U relaxation, 2 runs (40 atoms, spin-polarised): 33 min (216 k-points, 2 steps) and 92 min (80 k-points, 13 steps) on 32 vCPUs (Intel Xeon).", "Our DFT code, r²SCAN+U relaxation, with its SCF unconverged (40 atoms, 80 k-points, spin-polarised): 24 min on 16 vCPUs (Intel Xeon).", "Our DFT code, r²SCAN+U single point with band energies, 2 runs (20 atoms, 375 k-points, spin-polarised): 6.8 min (bands at 229 k-points) and 7.9 min (bands at 48 k-points) on 16 vCPUs (Intel Xeon).", "Our DFT code, r²SCAN+U single point with density of states (20 atoms, 64 k-points, 512-point k-mesh for the density of states, spin-polarised): 2.3 min on 16 vCPUs (Intel Xeon).", "Our DFT code, r²SCAN+U+SOC single point with density of states (20 atoms, 64 k-points, 512-point k-mesh for the density of states): 14 min on 16 vCPUs (Intel Xeon).", "Our DFT code, r²SCAN+U+SOC single point with band energies (20 atoms, 64 k-points, bands at 17 k-points): 3.2 min on 16 vCPUs (AMD EPYC).", "Together these used 314 vCPU-hours."]}}